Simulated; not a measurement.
{"formula": "FeGaV3Se8", "space_group": "R3m", "property": "magnetic moments under pressure", "method": {"name": "r²SCAN, from cells of slightly less and more volume with the shape and atoms relaxed, at 0 K", "program": "dft", "known_error": "In our tests of r²SCAN on three strongly magnetic metals, the net moment's fall with pressure was within 12% of the measured one in two of them, but three times too small in YFe₂, and in 29 crystals whose d ln m/d ln V was 1 or more, another meta-GGA found no magnetic order in half, and typically differed by a factor of two in the rest."}, "notes": ["The remaining notes are on the crystal's structure and ground state.", "Without a U, r²SCAN can turn an insulating sulfide or selenide with moments into a metal, as r²SCAN did GaV₄S₈ in our tests, though most such metals had no gap in HSE06 either.", "r²SCAN can give a metal moments that are too large, or that the real one lacks, and can choose the wrong order."], "caution": "The crystal's structure or ground state is in some doubt; see the notes after the results.", "structure": {"cell": {"a": 7.25, "c": 17.756}, "sites": [["Fe", "3a", 0, 0, 0], ["Ga", "3a", 0, 0, 0.3959], ["V", "9b", 0.1437, 0.8563, 0.859], ["Se", "3a", 0, 0, 0.2591], ["Se", "3a", 0, 0, 0.7666], ["Se", "9b", 0.1514, 0.8486, 0.1064], ["Se", "9b", 0.1628, 0.8372, 0.6053]], "relaxed_in": "r²SCAN", "starting_structure": "a guess, made by putting other elements into another crystal's structure, and relaxing or resizing it with learned potentials"}, "values": {"log_moment_slope_with_log_volume": 0.66, "hydrostatic_bulk_modulus_GPa": 57.8}, "ground_state": {"method": "r²SCAN", "program": "dft", "energy_above_hull_meV_per_atom": 0, "magnetic_order": "antiferromagnetic", "kind_of_order_is_decided_in_this_method": false}, "notes_on_the_results": {"notes": ["With 2% less and more volume (steps of 0.02 in ln V), and the shape and atoms relaxed, in the same magnetic order, the pressure changes by +1.21 and −1.10 GPa, which is a bulk modulus of 57.8 GPa. Each 1% of volume changes a by 0.32% and c by 0.37%.", "The integral of the spin density's size, which is 0.77 μB per atom, changes by −1.38% when squeezed and by +1.28% when stretched, so d ln m/d ln V is 0.66.", "The remaining notes are on the crystal's structure and ground state.", "The magnetic order is undecided, since the lowest states are too close to rank with confidence.", "The ground state's Fermi level lies about 0.3 eV below a gap of about 0.4 eV, with 2 holes between them for every 26 atoms."]}, "run_times": {"this_property": ["r²SCAN relaxation in a fixed cell, 5 runs (26 atoms, 196 k-points, spin-polarised): from 71 s (2 steps) to 2.4 min (5 steps) on 16 vCPUs, summing to 9.9 min."]}}